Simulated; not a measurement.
{"formula": "PrCd", "space_group": "Pm-3m", "property": "phonon spectrum", "method": {"name": "harmonic phonons by finite displacements in r²SCAN", "program": "Our DFT code for the forces and phonopy 4.13 for the interpolation, with our own scripts for the force constants and sums", "known_error": "In our tests on crystals that r²SCAN makes magnetic metals, the highest optical frequency at Γ, without any longitudinal shift, was typically 4% from the measured one and at worst 19% (12 crystals), but it gave a stable ferromagnet (hcp Co) a large imaginary mode in two programs."}, "notes": ["The force constants are from frozen waves at 6 distinct wavevectors, on a superlattice that is at least 13 Å across. The softest waves were calculated again with more k-points.", "The electrons are smeared by 0.15 eV, which weakens any anomaly that comes from the Fermi surface.", "The sums over the modes are given whether or not the crystal survives to each temperature, and leave out anharmonicity, thermal expansion, the electrons' part and the spins' part.", "The sums also lack the part of the 4f electrons that are held in the core.", "The k-points can move a metal's low modes far: in our tests a denser mesh raised one by half in one metal, and made a large imaginary one real in another.", "The spectrum is that of this magnetic state, and weak moments that the real metal lacks could hide an instability.", "An instability that the Fermi surface causes between the calculated wavevectors could be missed, as could a weak one to a uniform strain.", "The Debye temperature is that of a Debye spectrum with the same mean frequency, and can lie far from the usual one, which rests on the sound waves.", "The dispersion's lines are in the reciprocal axes of the conventional cell, and run from Γ up to the wave that doubles the primitive cell. A point with * is interpolated, which is least sure for the lowest branches, and can make a real mode imaginary.", "Our tests of these vibrations against measurement had no crystal with a partly filled 4f shell in the core.", "The remaining notes are on the crystal's structure and ground state.", "Pr is calculated as trivalent, with its 4f electrons held in the core, so their moment and levels are left out. Its PAW file is pslibrary's, regenerated with an added f projector that was set by agreement with VASP."], "caution": "The crystal's structure or ground state is in some doubt; see the notes after the results.", "values": {"has_imaginary_modes": false, "highest_frequency_cm-1": 126, "optical_frequencies_at_gamma_cm-1": [104, 104, 104], "frequencies_at_zone_boundary_cm-1": {"M": [22, 22, 59, 83, 126, 126], "R": [77, 77, 77, 114, 114, 114], "X": [77, 77, 77, 84, 84, 105]}, "dispersion_cm-1": {"(ζ, 0, 0)": {"ζ = 0": [0, 0, 0, 104, 104, 104], "ζ = 1/8*": [22, 22, 30, 102, 102, 104], "ζ = 1/4*": [44, 44, 57, 98, 98, 103], "ζ = 3/8*": [64, 64, 73, 91, 91, 104], "ζ = 1/2": [77, 77, 77, 84, 84, 105]}, "(ζ, ζ, 0)": {"ζ = 0": [0, 0, 0, 104, 104, 104], "ζ = 1/8*": [15, 30, 50, 99, 101, 106], "ζ = 1/4": [26, 53, 81, 91, 93, 111], "ζ = 3/8*": [26, 49, 61, 85, 117, 121], "ζ = 1/2": [22, 22, 59, 83, 126, 126]}, "(ζ, ζ, ζ)": {"ζ = 0": [0, 0, 0, 104, 104, 104], "ζ = 1/8*": [27, 27, 61, 94, 104, 104], "ζ = 1/4*": [54, 54, 65, 98, 105, 105], "ζ = 3/8*": [59, 71, 71, 111, 111, 113], "ζ = 1/2": [77, 77, 77, 114, 114, 114]}}, "density_of_states": {"bin_width_cm-1": 10, "percent_of_modes": [0, 0, 3, 9, 6, 9, 9, 10, 13, 11, 13, 14, 3]}, "mean_frequency_cm-1": 79, "mean_frequency_by_element_cm-1": {"Pr": 84, "Cd": 75}, "debye_temperature_of_the_mean_frequency_K": 152, "widest_gap_cm-1": 0, "zero_point_energy_meV_per_atom": 14.8, "vibrational_free_energy_meV_per_atom": {"50 K": 13, "100 K": 3, "200 K": -32, "298 K": -79, "600 K": -269, "1000 K": -581}, "vibrational_entropy_J_per_K_mol_atoms": {"50 K": 11.4, "100 K": 25.0, "200 K": 41.2, "298 K": 51.0, "600 K": 68.3, "1000 K": 81.0}, "isochoric_heat_capacity_J_per_K_mol_atoms": {"50 K": 16.3, "100 K": 22.2, "200 K": 24.2, "298 K": 24.6, "600 K": 24.9, "1000 K": 24.9}, "isochoric_specific_heat_at_298_K_J_per_g_K": 0.194, "mean_on_site_force_constant_N_per_m": {"Pr": 65, "Cd": 42}, "rms_displacement_along_one_axis_at_298_K_Å": {"Pr": 0.12, "Cd": 0.143}, "rms_displacement_along_one_axis_at_0_K_Å": {"Pr": 0.042, "Cd": 0.049}}, "structure": {"cell": {"a": 3.871}, "sites": [["Pr", "1a", 0, 0, 0], ["Cd", "1b", 0.5, 0.5, 0.5]], "relaxed_in": "r²SCAN", "starting_structure": "a measured one from the Crystallography Open Database"}, "ground_state": {"method": "r²SCAN", "program": "our DFT code", "energy_above_hull_meV_per_atom": 0, "magnetic_order_without_4f_moments": "ferromagnetic"}, "notes_on_the_results": {"notes": ["The zone's boundary is listed only where a wave doubles the cell. The softest mode there has 71% of its kinetic energy on Cd and 29% on Pr. Cd moves furthest.", "The spectrum has no gap wider than 6 cm⁻¹.", "The forces are those of its calculated ferromagnetic order at 0 K.", "The remaining notes are on the crystal's structure and ground state.", "DFT often gives a metal weak moments, outside its 4f shells, that the real one lacks, so this one's may not be real. In the real crystal, ordered 4f spins can induce such weak moments, and set their order."]}, "run_times": {"this_property": ["Our DFT code, r²SCAN single point, 2 runs (2 atoms, spin-polarised): 11 s (4,000 k-points) and 14 s (8,192 k-points) on 4 vCPUs (AMD EPYC).", "Our DFT code, r²SCAN single point, 8 runs (spin-polarised): from 45 s (4 atoms, 2,000 k-points) to 3.7 min (8 atoms, 1,000 k-points) on 16 vCPUs, summing to 15 min.", "phonopy, phonon spectrum and thermal properties from given force constants (2 atoms): 2 s on 4 vCPUs (AMD EPYC).", "phonopy, phonon density of states from given force constants (2 atoms): 2 s on 4 vCPUs (AMD EPYC).", "phonopy, phonon dispersion from given force constants (2 atoms): 3 s on 4 vCPUs (AMD EPYC).", "Together these used 4.1 vCPU-hours."]}}